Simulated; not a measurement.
{"formula": "Sm3NS3", "space_group": "Pnma", "property": "large polarons", "method": {"name": "r²SCAN, by Fröhlich's model and Feynman's solution of it, from the band masses, the Born charges and the vibrations at Γ", "program": "our DFT code", "known_error": "In our tests on six simple semiconductors and halides, the electrons' coupling lay within 20% of the value that follows from measurements in five (listed by Devreese, arXiv:cond-mat/0004497) and was half of it in CuCl (whose measured phonon we took from memory), and holes, edges of d or f bands and compounds of Pb, Bi or Po weren't tested; none of those tests used our PAW files with 4f in the core."}, "notes": ["With 4f held in the core, the band edges are those of the other electrons, and the real crystal may have a 4f level between them.", "Masses are in electron masses, at the polar phonons' energy from each band edge, and α is the Fröhlich coupling. The model leaves out short-range forces, which can trap a carrier whatever its α.", "The remaining notes are on the crystal's structure and ground state.", "Sm is calculated as trivalent, with its 4f electrons held in the core, so their moment and levels are left out. Its PAW file is pslibrary's, regenerated with an added f projector that was set by agreement with VASP.", "Sm's empty 4f level may really lie below the conduction band, and narrow the gap.", "The gap in r²SCAN is typically 20 to 30% too narrow, by our tests."], "structure": {"cell": {"a": 12.165, "b": 3.944, "c": 13.036}, "sites": [["Sm", "4c", 0.0456, 0.25, 0.1464], ["Sm", "4c", 0.0732, 0.25, 0.6298], ["Sm", "4c", 0.2154, 0.25, 0.863], ["N", "4c", 0.0396, 0.25, 0.7981], ["S", "4c", 0.0889, 0.25, 0.3959], ["S", "4c", 0.274, 0.25, 0.1935], ["S", "4c", 0.3655, 0.25, 0.4928]], "relaxed_in": "r²SCAN", "starting_structure": "a calculated one from the Materials Project"}, "values": {"electron_frohlich_coupling": 1.39, "electron_polaron_binding_meV": 58, "electron_polaron_mass_m_e": 0.71, "hole_frohlich_coupling": 1.81, "hole_polaron_binding_meV": 78, "hole_polaron_mass_m_e": 1.8, "mean_longitudinal_polar_phonon_meV": 41}, "ground_state": {"method": "r²SCAN", "program": "our DFT code", "energy_above_hull_meV_per_atom": 0, "magnetic_order_without_4f_moments": "none"}, "notes_on_the_results": {"notes": ["ε∞ is 6.57 and ε₀ is 18.6, and 1/ε∞ − 1/ε₀, as a mean over directions, is 0.0983. The longitudinal polar modes that screen most lie between 27 and 71 meV.", "Electrons, at Γ: the conductivity mass is 0.53, and α uses ⟨√m⟩² = 0.58. Summed over the polar modes, α is 1.39, and with a mean phonon of 41 meV the length √(ħ/2mω) is 12.7 Å. The polaron is bound by 58.1 meV, and its mass is 0.71. With the band's anisotropy, the coupling adds to the polaron's mass, to first order, as α = 1.56 would in a round band. By direction and band, the masses run from about 0.29 to 1.0 or more, so one mass stands for them only roughly.", "Holes, at Γ: the conductivity mass is 1.2, and α uses ⟨√m⟩² = 1.0. Summed over the polar modes, α is 1.81, and with a mean phonon of 42 meV the length √(ħ/2mω) is 9.5 Å. The polaron is bound by 77.6 meV, and its mass is 1.8. With the band's anisotropy, the coupling adds to the polaron's mass, to first order, as α = 2.25 would in a round band. By direction and band, the masses run from about 0.34 to 1.9 or more, so one mass stands for them only roughly.", "Each band within 0.12 eV of an edge is calculated out to 0.4 Å⁻¹ from it, and interpolated smoothly between the calculated directions. The conductivity mass is from the carriers' mean squared speed in those bands, by Boltzmann's weights. Their kT is set to two fifths of the phonons' energy, so that a parabolic band's current would be carried at that energy.", "For the coupling and the range of masses, a band is taken as a parabola in each direction, which understates α and the polaron's mass where it flattens further out. Where it doesn't reach the phonons' energy, the parabola is fitted where it comes nearest to that, and is rough. In the coupling, a split-off band counts by its Boltzmann factor at 300 K, or is left out if it's over 0.04 eV away and flat in some direction. A polaron's mass is the conductivity mass times the factor that Feynman's whole solution gives for the ellipsoid that best fits its band."]}, "run_times": {"this_property": ["Our DFT code, r²SCAN DFPT Γ-point phonons, permittivity and Born charges with their ground state (28 atoms, 24 k-points, 160-point k-mesh for the field's response in a reduced basis): 34 min on 16 vCPUs (Intel Xeon).", "Our DFT code, r²SCAN single point with band energies, 2 runs (28 atoms, 20 k-points): 10 s (bands at 15 k-points) and 26 s (bands at 56 k-points) on 16 vCPUs (Intel Xeon).", "Together these used 9.3 vCPU-hours."]}}